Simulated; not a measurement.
{"material": "amorphous SiO₂/largely crystalline HfO₂ with an oxide layer of 75% Li and 25% Th", "family": "dipole layers between amorphous silica and largely crystalline hafnia", "design": {"dopant": "Th", "codopant": "Li", "share": 75}, "added_cations_1e14_per_cm2": {"Li": 5.44, "Th": 1.81}, "method": "Learned potentials made this structure. NEP89 quenched the two films, and PET-MAD relaxed them, and then, with every mass set to 25 u, melted the middle of the stack at 5000 K, held it at 3200 K for 4.5 ps, cooled it to 1400 K in 9 ps and then to 100 K, and relaxed it. r²SCAN at 500 eV (PAW, Γ point, dipole correction) then relaxed it for up to 12 steps, towards 0.12 eV/Å. Atoms tagged 0 stayed where the potentials put them, and those tagged 2 moved as one body. The undoped stacks' and crystalline oxides' values were calculated beforehand in the DFT code, with the same PAW files. A threshold shift is the vacuum step of a blank, which is the same stack with a layer of HfO₂, less this stack's.", "check_against_measurements": "This method missed its check: for six elements, differences between mean shifts were 0.32 V off, where 0.25 was allowed and predicting no change gives 0.44. That supports a large change's direction, and not its size. The other quantities are unchecked. No measured shift was compared for Li. No measured shift was compared for Th.", "limits": "There is no silicon channel, gate metal or fixed charge, and the layer was put at the interface by hand. The potentials have no explicit long-range electrostatics. PET-MAD's energies favour large dipoles more than r²SCAN's do, so it probably exaggerates differences between layers. The slab's free faces can set its gap. The melt's height is fixed by an assumed volume for each oxide, which the added thickness mostly repeats.", "note": "This is one small glass. Its step scatters from glass to glass by 0.6 to 1.2 V, depending on the layer, so only the mean of many is a prediction. A state's shares are as the DFT code divides it among the atoms, and another division would give other shares.", "zero_of_the_shifts": "The blank only adds HfO₂ to HfO₂, which should shift nothing, yet its vacuum step lies 0.26 ± 0.05 V from that of the stack with no layer, for an unknown cause. So the zero of these shifts is unsure by about that much, and those from the blank were mostly more negative than the measured ones.", "threshold_shift_of_all_cells_V": {"mean": -0.895, "standard_error": 0.072, "cells": 128, "mean_from_the_stack_with_no_layer": -0.631}, "r2SCAN": {"vacuum_step_hafnia_less_silica_eV": -1.244, "slab_gap_eV": 4.318, "highest_filled_state_shares": {"O": 0.94, "Si": 0.04, "Hf": 0.0, "Li": 0.02, "Th": 0.0}, "lowest_empty_state_shares": {"O": 0.41, "Si": 0.01, "Hf": 0.24, "Li": 0.03, "Th": 0.3}, "threshold_shift_V": -0.179, "largest_force_left_eV_per_angstrom": 0.111, "dopants": {"Li": {"effective_coordination_number": 2.81, "oxygen_bond_angstrom": 1.944, "share_of_its_oxygens_on_Si": 0.59, "share_of_its_oxygens_on_Hf": 0.59}, "Th": {"effective_coordination_number": 5.1, "oxygen_bond_angstrom": 2.321, "share_of_its_oxygens_on_Si": 0.5, "share_of_its_oxygens_on_Hf": 0.58}}, "Si_O_Si_bridges": 41, "oxygens_on_one_Si": 14, "O_O_bonds": 0}, "structure_from_the_learned_potentials": {"cell_angstrom": [10.5, 10.5, 28.0], "elements": "O O Si O O O O O O Si Si O Si Si Si O O O Si O O O Si O O O Si Si O O Si O O O Si O Si O O Si O O O O O Si O Si O Si Si O O Si Si Si O O O O O Si O O O O Si Si O O O O Hf Hf O Hf O O Hf O Hf O O Hf Hf O Hf O Hf O O O O O O Hf O O O O O Hf O Hf O O Hf Hf O O Hf O O O O O O O O O Hf O O O O Hf O O Hf Hf Hf O O Hf O Hf Hf O O O O O Hf O Li O O Th Li O O Li O Th O Li Li Li O", "tags": "100001000111110101000100000111101001000111011101100111001001000100101010111212121111222121222211111122111121212122212122121122121111222222221122111111111111111", "positions_angstrom": [[4.906, 4.333, 10.164], [2.27, 1.735, 8.449], [4.449, 5.534, 6.251], [8.019, 7.15, 5.258], [8.524, 3.012, 6.483], [0.645, 4.713, 10.54], [5.318, 6.712, 5.51], [0.569, 9.319, 8.699], [6.514, 10.289, 7.749], [2.719, 0.682, 9.708], [0.877, 7.75, 14.514], [5.92, 8.782, 9.86], [8.449, 3.786, 12.808], [0.721, 1.266, 11.748], [6.81, 8.898, 8.566], [9.942, 3.548, 13.446], [5.598, 1.404, 5.886], [8.368, 8.992, 9.198], [6.651, 0.181, 6.151], [6.735, 7.722, 7.456], [9.37, 0.597, 7.902], [1.88, 8.523, 15.577], [8.494, 4.187, 7.596], [1.124, 5.967, 8.374], [9.398, 8.479, 6.949], [2.342, 7.92, 7.227], [1.857, 1.486, 6.861], [9.96, 3.669, 10.23], [3.802, 1.146, 10.868], [1.817, 7.098, 13.306], [6.257, 1.95, 13.958], [7.057, 4.287, 8.296], [3.789, 5.348, 12.523], [2.818, 5.676, 6.157], [5.484, 4.293, 8.641], [2.628, 5.123, 14.831], [4.62, 2.615, 6.384], [8.17, 0.663, 5.714], [8.886, 5.684, 7.179], [6.191, 8.012, 11.282], [10.122, 0.675, 12.727], [5.295, 8.791, 12.357], [1.88, 10.378, 6.629], [7.694, 7.838, 11.765], [0.087, 2.255, 10.668], [1.266, 6.115, 9.991], [4.791, 5.529, 7.846], [3.147, 6.192, 13.749], [5.485, 6.587, 11.01], [1.972, 9.331, 7.862], [1.638, 6.504, 6.908], [8.662, 3.967, 11.178], [7.712, 4.966, 13.576], [4.238, 5.602, 10.967], [9.27, 1.555, 6.579], [6.573, 7.714, 5.836], [0.47, 7.326, 10.622], [0.367, 1.914, 6.302], [4.869, 4.063, 5.651], [3.563, 10.439, 13.522], [4.868, 2.918, 7.985], [9.285, 6.987, 6.297], [3.149, 9.836, 8.854], [4.826, 2.161, 13.155], [9.59, 3.572, 8.624], [6.321, 9.27, 5.364], [3.616, 1.234, 12.527], [9.541, 9.507, 8.205], [1.512, 0.207, 10.768], [3.066, 2.214, 6.064], [2.886, 6.155, 10.275], [0.346, 6.641, 5.906], [4.859, 4.996, 18.588], [8.098, 4.671, 18.634], [1.521, 6.413, 17.338], [3.118, 0.767, 21.204], [6.663, 8.66, 18.361], [8.368, 9.858, 20.726], [4.866, 9.824, 18.498], [6.617, 7.454, 22.739], [10.184, 1.903, 17.389], [9.912, 0.642, 18.955], [10.04, 5.466, 18.872], [6.743, 1.814, 17.328], [10.118, 6.014, 21.216], [3.114, 4.64, 22.689], [8.371, 3.35, 22.312], [3.434, 3.843, 17.635], [4.869, 8.601, 22.31], [6.618, 5.927, 19.156], [1.369, 7.13, 20.923], [4.867, 1.885, 20.919], [4.868, 7.133, 20.921], [3.116, 9.891, 22.672], [0.417, 3.894, 16.669], [8.556, 9.646, 18.506], [10.266, 1.314, 15.46], [8.65, 8.471, 16.637], [6.67, 0.629, 19.042], [10.463, 8.866, 13.801], [10.116, 7.453, 22.738], [3.118, 6.014, 21.216], [3.309, 0.607, 19.092], [1.498, 4.633, 18.441], [5.011, 6.29, 17.03], [6.251, 3.533, 18.304], [6.617, 6.017, 21.213], [3.116, 1.9, 17.577], [10.122, 2.2, 22.732], [1.34, 2.532, 18.452], [8.368, 8.604, 22.31], [8.092, 5.89, 16.963], [8.373, 4.609, 20.733], [1.372, 1.884, 20.914], [1.364, 9.856, 20.725], [8.558, 2.98, 17.668], [6.62, 9.896, 22.682], [4.929, 8.876, 16.405], [4.873, 9.857, 20.726], [10.123, 4.642, 22.69], [9.981, 6.921, 17.199], [3.118, 2.197, 22.739], [10.1, 8.318, 18.652], [10.421, 6.689, 15.234], [4.864, 4.606, 20.733], [4.867, 3.35, 22.314], [8.262, 0.506, 16.865], [6.618, 4.643, 22.684], [3.253, 7.442, 16.732], [5.138, 9.133, 14.244], [6.714, 7.58, 16.654], [3.293, 8.521, 18.355], [8.367, 7.133, 20.921], [10.12, 0.765, 21.206], [6.618, 2.203, 22.735], [1.368, 8.6, 22.31], [6.618, 0.768, 21.207], [3.12, 7.45, 22.742], [10.117, 9.894, 22.681], [8.369, 1.884, 20.919], [4.077, 7.286, 14.529], [3.091, 5.77, 19.176], [1.371, 3.349, 22.312], [1.368, 4.605, 20.73], [1.174, 8.454, 11.84], [6.865, 8.117, 14.72], [2.045, 1.909, 12.66], [1.21, 3.369, 14.679], [7.698, 6.8, 13.333], [6.447, 2.682, 15.414], [2.303, 1.611, 15.843], [1.451, 8.635, 19.267], [7.564, 2.374, 13.07], [8.934, 10.335, 14.468], [4.913, 0.95, 17.134], [2.208, 10.426, 14.948], [9.16, 7.746, 10.697], [7.481, 4.453, 15.319], [6.472, 0.33, 14.24]]}, "structure_after_r2SCAN": {"cell_angstrom": [10.5, 10.5, 28.0], "elements": "O O Si O O O O O O Si Si O Si Si Si O O O Si O O O Si O O O Si Si O O Si O O O Si O Si O O Si O O O O O Si O Si O Si Si O O Si Si Si O O O O O Si O O O O Si Si O O O O Hf Hf O Hf O O Hf O Hf O O Hf Hf O Hf O Hf O O O O O O Hf O O O O O Hf O Hf O O Hf Hf O O Hf O O O O O O O O O Hf O O O O Hf O O Hf Hf Hf O O Hf O Hf Hf O O O O O Hf O Li O O Th Li O O Li O Th O Li Li Li O", "tags": "100001000111110101000100000111101001000111011101100111001001000100101010111212121111222121222211111122111121212122212122121122121111222222221122111111111111111", "positions_angstrom": [[4.887, 4.291, 10.15], [2.27, 1.735, 8.449], [4.449, 5.534, 6.251], [8.019, 7.15, 5.258], [8.524, 3.012, 6.483], [0.669, 4.724, 10.553], [5.318, 6.712, 5.51], [0.569, 9.319, 8.699], [6.514, 10.289, 7.749], [2.684, 0.676, 9.684], [0.877, 7.74, 14.291], [5.884, 8.832, 9.832], [8.316, 3.833, 12.67], [0.6, 1.218, 11.649], [6.81, 8.898, 8.566], [9.776, 3.512, 13.342], [5.598, 1.404, 5.886], [8.366, 8.99, 9.195], [6.651, 0.181, 6.151], [6.735, 7.722, 7.456], [9.37, 0.597, 7.902], [1.833, 8.475, 15.422], [8.494, 4.187, 7.596], [1.124, 5.967, 8.374], [9.398, 8.479, 6.949], [2.342, 7.92, 7.227], [1.857, 1.486, 6.861], [9.963, 3.708, 10.207], [3.741, 1.161, 10.837], [1.856, 7.087, 13.121], [6.144, 1.987, 13.765], [7.057, 4.287, 8.296], [3.891, 5.363, 12.459], [2.818, 5.676, 6.157], [5.484, 4.293, 8.641], [2.595, 5.139, 14.704], [4.62, 2.615, 6.384], [8.17, 0.663, 5.714], [8.886, 5.684, 7.179], [6.138, 8.016, 11.227], [9.921, 0.619, 12.512], [5.115, 8.679, 12.263], [1.88, 10.378, 6.629], [7.64, 7.954, 11.751], [0.067, 2.277, 10.597], [1.278, 6.13, 9.987], [4.791, 5.529, 7.846], [3.159, 6.194, 13.633], [5.567, 6.552, 10.842], [1.972, 9.331, 7.862], [1.638, 6.504, 6.908], [8.628, 4.058, 11.068], [7.602, 5.029, 13.432], [4.277, 5.612, 10.896], [9.27, 1.555, 6.579], [6.573, 7.714, 5.836], [0.458, 7.344, 10.585], [0.367, 1.914, 6.302], [4.869, 4.063, 5.651], [3.456, 10.429, 13.427], [4.868, 2.918, 7.985], [9.285, 6.987, 6.297], [3.149, 9.836, 8.854], [4.648, 2.214, 13.102], [9.59, 3.572, 8.624], [6.321, 9.27, 5.364], [3.494, 1.239, 12.472], [9.541, 9.507, 8.205], [1.459, 0.17, 10.719], [3.066, 2.214, 6.064], [2.902, 6.18, 10.257], [0.346, 6.641, 5.906], [4.83, 4.95, 18.318], [8.062, 4.625, 18.351], [1.447, 6.355, 17.088], [3.076, 0.726, 20.916], [6.648, 8.627, 18.135], [8.325, 9.818, 20.437], [4.811, 9.795, 18.226], [6.574, 7.413, 22.45], [10.155, 1.859, 17.112], [9.882, 0.594, 18.671], [9.992, 5.426, 18.611], [6.7, 1.781, 17.085], [10.075, 5.974, 20.927], [3.071, 4.6, 22.401], [8.329, 3.309, 22.023], [3.401, 3.802, 17.382], [4.827, 8.561, 22.021], [6.587, 5.889, 18.876], [1.327, 7.09, 20.635], [4.824, 1.844, 20.63], [4.826, 7.092, 20.632], [3.073, 9.85, 22.384], [0.312, 3.873, 16.439], [8.532, 9.596, 18.238], [10.216, 1.21, 15.218], [8.637, 8.439, 16.366], [6.607, 0.602, 18.773], [10.541, 8.908, 13.575], [10.074, 7.412, 22.45], [3.076, 5.973, 20.927], [3.258, 0.571, 18.805], [1.454, 4.578, 18.192], [5.003, 6.244, 16.772], [6.22, 3.499, 18.049], [6.574, 5.976, 20.924], [3.078, 1.87, 17.297], [10.079, 2.159, 22.444], [1.302, 2.503, 18.183], [8.326, 8.564, 22.022], [8.042, 5.854, 16.688], [8.33, 4.568, 20.444], [1.33, 1.844, 20.625], [1.321, 9.815, 20.437], [8.519, 2.902, 17.448], [6.578, 9.856, 22.393], [4.888, 8.847, 16.242], [4.831, 9.816, 20.438], [10.08, 4.602, 22.401], [9.936, 6.865, 16.923], [3.075, 2.156, 22.45], [10.052, 8.259, 18.394], [10.371, 6.678, 14.947], [4.821, 4.566, 20.444], [4.825, 3.309, 22.025], [8.176, 0.444, 16.584], [6.576, 4.602, 22.395], [3.196, 7.355, 16.559], [5.039, 9.169, 14.124], [6.668, 7.558, 16.443], [3.25, 8.472, 18.155], [8.324, 7.093, 20.633], [10.077, 0.724, 20.917], [6.575, 2.162, 22.446], [1.326, 8.559, 22.022], [6.575, 0.727, 20.918], [3.078, 7.41, 22.453], [10.075, 9.854, 22.392], [8.327, 1.844, 20.63], [4.058, 7.283, 14.436], [3.062, 5.756, 18.871], [1.328, 3.308, 22.023], [1.326, 4.564, 20.442], [1.201, 8.581, 11.686], [6.826, 8.21, 14.541], [1.905, 1.864, 12.585], [1.122, 3.407, 14.46], [7.676, 6.847, 13.256], [6.379, 2.706, 15.211], [2.196, 1.632, 15.598], [1.398, 8.592, 18.994], [7.358, 2.468, 12.795], [8.808, 10.214, 14.294], [4.864, 0.922, 16.844], [1.937, 10.427, 14.723], [9.15, 7.804, 10.712], [7.213, 4.506, 15.134], [6.37, 0.366, 14.001]]}, "run_times": ["melt and quench of 2 cells with the learned potential PET-MAD, 64 runs (159 atoms): 2,558 to 6,768 s each on 4 vCPUs (AMD EPYC, Intel Xeon).", "r²SCAN relaxation, 128 runs (159 atoms): 116 to 1,027 s each on 16 vCPUs (AMD EPYC, Intel Xeon).", "HSE06 single point, 4 runs (159 atoms): 545 to 753 s each on 16 vCPUs (Intel Xeon)."]}